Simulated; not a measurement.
{"formula": "Sc3PbB", "space_group": "Pm-3m", "property": "plasma frequency and Fermi velocity", "method": {"name": "r²SCAN", "program": "The DFT code and BoltzTraP2 26.3.1", "known_error": "In our tests on 28 metals, its plasma frequencies missed the measured ones by 13% in the median and were mostly too high, most of all in the magnets Fe and FeSn, at 1.7 and 2.6 times the measured."}, "notes": ["BoltzTraP2 interpolated the bands from 3311 irreducible k-points. The sums over the Fermi surface are at 300 K, without spin–orbit coupling. The plasma frequency is Drude's, unscreened. All electrons are taken to have one mean free path λ, which isn't calculated. Correlations that make electrons heavier are left out."], "caution": "Some of these results are doubtful; see the notes after them.", "structure": {"cell": {"a": 4.671}, "sites": [["Sc", "3c", 0, 0.5, 0.5], ["Pb", "1a", 0, 0, 0], ["B", "1b", 0.5, 0.5, 0.5]], "relaxed_in": "r²SCAN", "starting_structure": "a measured one from the Crystallography Open Database"}, "values": {"plasma_frequency_eV": 1.34, "rms_fermi_velocity_1e5_m_per_s": 2.43, "resistivity_times_mean_free_path_1e-16_ohm_m2": 71.5}, "ground_state": {"method": "r²SCAN", "program": "dft", "energy_above_hull_meV_per_atom": 0, "magnetic_order": "none"}, "notes_on_the_results": {"notes": ["In this method it has few carriers, whose number rests on a slight overlap of the bands, so these figures are only rough."]}, "run_times": {"this_property": ["r²SCAN single point with band energies, 8 runs (5 atoms, 500 k-points): from 7 s (bands at 40 k-points) to 13 s (bands at 204 k-points) on 4 vCPUs (AMD EPYC), summing to 81 s.", "r²SCAN single point with band energies, 3 runs (5 atoms, 500 k-points): from 6 s (bands at 489 k-points) to 12 s (bands at 3,311 k-points) on 16 vCPUs (AMD EPYC), summing to 30 s.", "BoltzTraP2, band interpolation and Boltzmann transport, 5 runs (5 atoms, 5 bands): from 3 s (40 irreducible k-points) to 28 s (1,240 irreducible k-points) on 4 vCPUs (AMD EPYC), summing to 44 s.", "BoltzTraP2, band interpolation and Boltzmann transport (5 atoms, 5 bands, 3,311 irreducible k-points): 1.8 min on 32 vCPUs (Intel Xeon).", "Together these used 74 vCPU-minutes."]}}